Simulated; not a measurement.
{"formula": "YbCuAs2", "space_group": "P4/nmm", "property": "electric field gradients and quadrupole couplings", "method": {"name": "r²SCAN", "program": "dft", "known_error": "In our tests on 74 crystals, none a known magnet or with a U, 83 quadrupole couplings lay typically 10% from the measured ones, but small ones can be far off, and in four salts with nearly degenerate d orbitals Fe's Mössbauer splittings were mostly 1.6 to 3 times too large."}, "notes": ["The gradients are for atoms at rest. Vzz is the tensor's principal value of largest size. A coupling is the size of eQVzz/h, for the isotope's tabulated quadrupole moment Q (Stone, IAEA, INDC(NDS)-0833, 2021). A site's number counts its element's sites in the structure's order.", "Spin–orbit coupling is left out, which can move the gradients at and beside Yb. In our tests it moved some heavy elements' by next to nothing, and Bi's in Bi₂Se₃ by over half.", "The gradients are those of the magnetic state, whose order, uneven filling of the orbitals or slight distortion can give a site a gradient or an asymmetry that the structure's symmetry forbids. Where it makes a site's atoms differ, the largest is given. An NQR line leaves out the hyperfine field of that order, which would split it.", "The remaining notes are on the crystal's structure and ground state.", "r²SCAN binds trivalent Yb too weakly, by about 0.6 eV for each Yb atom beyond its usual error, and divalent YbCl₂ by 0.4, in our tests against measurement. It also puts Yb's filled 4f levels too high, which narrows the gap of a compound of divalent Yb or closes it."], "caution": "Some of these results are doubtful; see the notes after them.", "values": {"sites": {"Yb": {"Vzz_1e21_V_per_m2": null}, "Cu": {"Vzz_1e21_V_per_m2": 1.19, "asymmetry": 0.0, "Vzz_axis": "along c", "isotope": "63Cu", "quadrupole_coupling_size_MHz": 6.35, "highest_NQR_line_MHz": 3.17}, "As1": {"Vzz_1e21_V_per_m2": -30.5, "asymmetry": 0.0, "isotope": "75As", "quadrupole_coupling_size_MHz": 229, "highest_NQR_line_MHz": 115}, "As2": {"Vzz_1e21_V_per_m2": 3.34, "asymmetry": 0.0, "isotope": "75As", "quadrupole_coupling_size_MHz": 25.1, "highest_NQR_line_MHz": 12.6}}}, "structure": {"origin_choice": 2, "cell": {"a": 3.899, "c": 9.726}, "sites": [["Yb", "2c", 0.25, 0.25, 0.2631], ["Cu", "2a", 0.75, 0.25, 0], ["As", "2b", 0.75, 0.25, 0.5], ["As", "2c", 0.25, 0.25, 0.846]], "relaxed_in": "r²SCAN", "starting_structure": "a calculated one from the Materials Project"}, "ground_state": {"method": "r²SCAN", "program": "dft", "energy_above_hull_meV_per_atom": 0, "magnetic_order": "antiferromagnetic", "kind_of_order_is_decided_in_this_method": false}, "notes_on_the_results": {"notes": ["In 10²¹ V/m², Vzz comes out as +1.19 (asymmetry 0.00) at Yb. That isn't given as a value, since the f shell may be partly filled, and this calculation can't be relied on for which of its orbitals are filled.", "By Löwdin's projections, Cu's d orbitals hold 9.71 electrons, and dxy + dx²−y² − (dxz + dyz)/2 − dz² is +0.03, with z along the axis of Vzz. These counts move charge from anions to cations, so they compare only between sites with like neighbours, and to about 0.03 electron. A positive imbalance makes Vzz more positive, but uneven p orbitals, which aren't counted, often outweigh it.", "At As1 and As2, a coarser mesh of k-points may change the gradient by up to a quarter, or by 0.04 × 10²¹ V/m² where it is small.", "The remaining notes are on the crystal's structure and ground state.", "The magnetic order is undecided, since the lowest states are too close to rank with confidence. Only some starts reach its moments, and DFT often gives such a metal moments that the real one lacks, so this one's may not be real.", "Spin–orbit coupling takes the ground state's density of states at the Fermi level from 0.79 to 1.12 per eV per atom. So large a change may come from a sharp peak, and is then unreliable.", "Spin–orbit coupling takes the ground state's largest spin moment from 0.21 to 0.13 μB."]}, "run_times": {"this_property": ["r²SCAN single point with electric field gradients, 2 runs (16 atoms, spin-polarised): 50 s (324 k-points) and 73 s (676 k-points) on 16 vCPUs (AMD EPYC).", "r²SCAN single point (16 atoms, 324 k-points, spin-polarised): 56 s on 16 vCPUs (AMD EPYC).", "Together these used 48 vCPU-minutes."]}}